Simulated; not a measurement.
{"step": "SiClI3* → SiClI2* + I*", "face": "tetragonal MoSi₂(110)", "about": "Part of a network of reactions for the thermal atomic layer deposition of MoSi2 on itself. The slab was cut from the crystal at rev-vdW-DF2's lattice (a = 3.215, c = 7.867 Å), and is 6.8 Å thick, with its lowest 50% of atoms held and Mo and Si outermost. In rev-vdW-DF2 its surface energy is 8% above that of the lowest face that was tried, (112), at chemical potentials midway between those of the film's equilibria with its two neighbouring solids. In rev-vdW-DF2's tests of this slab with Cl, CO and an adatom, a finer k-mesh than the energies' moved an energy of adsorption by up to 0.005 eV (0.2%), a wider cell (where the site was the same) by 0.007 eV (0.3%), and more held layers by 0.04 eV (2.1%), where the percentages are of those energies' mean size. The film is taken to be this form of the crystal, though it may grow in another, or be amorphous.", "method": "Plane-wave PAW DFT in our DFT code. rev-vdW-DF2 made the structures and vibrations, from starts that learned potentials proposed, and r²SCAN+rVV10, optB88-vdW and RPBE are single points on those structures. optB88-vdW is close kin to rev-vdW-DF2, so their agreement shows little, and RPBE has no dispersion, so it binds large fragments too weakly. A star marks what is adsorbed. Each fragment is alone in its cell on a clean face, where a film that grows is crowded and rough. Energies are electronic, with no zero-point energy unless they say so. The slab is Mo28Si56, with its lowest 42 atoms held, in a cell of 1.25 nm² by 25 Å, with a dipole correction. Its k-mesh is 2×2 shifted for structures and 3×3 for energies, which are extrapolated from a Gaussian smearing of 0.2 eV. Each energy had a search for lower electronic states. rev-vdW-DF2's also tested for a magnet, and the other methods have spin only where it found one. Wavenumbers are with the slab held still, so by the reduced mass the stretch of a bond to one of its atoms is too low, by up to about half where that atom is much the lighter. Reactants and products are each at their lowest found, and apart, from runs that aren't among those timed here. For a metal complex that any cycle doses, a whole silane, H2, O2, O3 and N2O, that is only among the forms in which it lands from the gas. Free molecules and solids were relaxed in rev-vdW-DF2 too, in cells and meshes of their own, and each method has one cutoff for them and the slab. Atoms count as bonded within 1.22 times the sum of their covalent radii plus 0.1 Å, and hollows of different stacking aren't told apart.", "search": "The learned potential PET-MAD began 18 scans and 40 guesses with the bonds half made, and refined the lowest, which it also tried at 24 other places. Another learned potential climbed from 32 copies of the lowest tops. DFT tried 3 of the lowest paths, and a lower one may exist. Moves between sites and conformers are taken to be faster than the step. One calculator jumped between all these structures, which is the likely cause of any warning on its trajectory's energy.", "known_errors": ["Against 15 barriers of small molecules on Ru, Rh, Ir and NiAl, derived from measurements (three are those of functionals that match molecular beams, one of them RPBE), the mean absolute error was 0.41 eV (46% of the mean size) in rev-vdW-DF2, 0.50 (55%) in r²SCAN+rVV10, 0.35 (39%) in optB88-vdW and 0.16 (18%) in RPBE. On average rev-vdW-DF2 put the 7 from the gas 0.56 eV (77%) too low, the 5 splittings on the surface 0.29 eV (31%) too low and the 3 recombinations 0.28 eV (22%) too high. In rev-vdW-DF2, 29 differences between them of over 0.2 eV (0.87 on average) were 58% off, and 86% had the right sign. So rev-vdW-DF2 missed our pass mark (0.2 eV and 25%, with differences under 50% off and 85% right in sign). RPBE met it. Trends between faces are barely tested. No measured case had a halogen, a precursor or a large ligand, or was on Mo or a silicide.", "A random 162 steps were searched again on PET-MAD alone, about three times as hard and from another seed. In rev-vdW-DF2 its top was over 0.1 eV lower (about 14% of a typical barrier) in 24, and that much higher in 11. Only 10 of the lower ones were converged saddles that lead to the products, and those were at most 0.5 eV lower.", "As a test of the program alone, VASP made r²SCAN+rVV10 single points on the same structures for 1099 steps of smaller fragments without spin. Its barriers differed from our DFT code's by a mean 0.004 eV (0.6% of their mean size), and by at most 0.03."], "outcome": "The top is a saddle that was converged on DFT's forces, with a negative curvature along its mode. DFT relaxations from its two sides gave the structures before and after it. Those could stop at 0.05 eV/Å, so either may be a shelf and no true minimum.", "top_above_the_reactants_eV": {"rev-vdW-DF2": 0.31, "r²SCAN+rVV10": 0.32, "optB88-vdW": 0.3, "RPBE": 0.29, "range": "0.03 eV, 10% of their mean size (0.02 eV without RPBE)"}, "top_above_the_free_molecule_eV": {"rev-vdW-DF2": -2.84, "r²SCAN+rVV10": -2.69, "optB88-vdW": -2.85, "RPBE": -1.14, "range": "1.71 eV, 72% of their mean size (0.16 eV without RPBE)", "signs": "agree"}, "reaction_energy_eV": {"rev-vdW-DF2": -0.8, "r²SCAN+rVV10": -0.83, "optB88-vdW": -0.76, "RPBE": -0.82, "range": "0.07 eV, 9% of their mean size (0.07 eV without RPBE)", "signs": "agree"}, "rates": {"about": "By transition-state theory, at kT/h over the highest in free energy of the top and the two sides, with no tunnelling, diffusion or count of equivalent paths. Where two fragments meet, a constant is per site, and is to be multiplied by both coverages. The adsorbate's atoms vibrate harmonically on a rigid slab, with imaginary modes and those under 50 cm⁻¹ raised to that, which understates the entropy of what is loosely bound.", "°C": [200, 300, 400], "forward": {"rev-vdW-DF2_zero_point_change_to_the_top_eV": 0.0, "rev-vdW-DF2_prefactor_over_the_top_at_300_°C_per_s": "2.7e+12", "log10_rate_constant_per_s": {"rev-vdW-DF2": [9.1, 9.7, 10.1], "r²SCAN+rVV10": [9.1, 9.7, 10.1], "optB88-vdW": [9.3, 9.8, 10.2], "RPBE": [9.4, 9.9, 10.3], "range": [0.3, 0.2, 0.2], "range_without_RPBE": [0.2, 0.1, 0.1]}}, "backward": {"rev-vdW-DF2_zero_point_change_to_the_top_eV": 0.0, "rev-vdW-DF2_prefactor_over_the_top_at_300_°C_per_s": "1.1e+12", "log10_rate_constant_per_s": {"rev-vdW-DF2": [0.2, 2.3, 3.7], "r²SCAN+rVV10": [-0.2, 1.9, 3.4], "optB88-vdW": [0.8, 2.7, 4.1], "RPBE": [0.2, 2.2, 3.7], "range": [1.0, 0.8, 0.7], "range_without_RPBE": [1.0, 0.8, 0.7]}}, "from_the_gas": {"about": "Of an ideal gas that is trapped at every collision, and then either leaves or takes this step, on 15 sites a nm².", "collisions_per_site_and_s_at_10_Pa": [3800.0, 3500.0, 3200.0], "log10_chance_per_collision": {"rev-vdW-DF2": [0.0, 0.0, 0.0], "r²SCAN+rVV10": [0.0, 0.0, 0.0], "optB88-vdW": [0.0, 0.0, 0.0], "RPBE": [0.0, 0.0, 0.0], "range": [0.0, 0.0, 0.0], "range_without_RPBE": [0.0, 0.0, 0.0]}}}, "in_rev-vdW-DF2": {"apart": {"SiClI3*": "Si to 1 Si; I to 1 Mo (×3)", "SiClI2*": "Si to 1 Mo and 1 Si; I to 1 Mo (×2)", "I*": "I to 1 Mo"}, "along_the_path": {"before": {"eV_against_the_top_on_the_structures_mesh": -0.33, "parting_Si2–I5_Å": 2.73, "bonded": "Si to 1 Si; I to 1 Mo (×3)"}, "top": {"eV_against_the_top_on_the_structures_mesh": 0.0, "parting_Si2–I5_Å": 3.8, "bonded": "Si to 1 Si; I to 1 Mo (×2); I to 1 Mo and 1 Si"}, "after": {"eV_against_the_top_on_the_structures_mesh": -0.05, "parting_Si2–I5_Å": 4.24, "bonded": "Si to 1 Si; I to 1 Mo (×2); I to 1 Mo and 1 Si"}}, "at_the_top": {"bonds_to_the_slab_Å": {"Si2–Si(s)": [2.5], "I3–Mo(s)": [2.89], "I4–Mo(s)": [2.87], "I5–Mo(s)": [2.86], "I5–Si(s)": [3.13]}, "own_bonds_Å": {"Cl1–Si2": 2.1, "Si2–I3": 2.62, "Si2–I4": 2.62}, "bader_charge_e": -0.69, "bader_charges_e": {"Cl1": -0.72, "Si2": 1.11, "I3": -0.35, "I4": -0.34, "I5": -0.41}, "work_function_eV": {"clean": 4.45, "with_it": 4.79}, "d_band_centre_of_the_bonded_atoms_when_clean_eV": -0.11, "largest_move_of_a_slab_atom_Å": 0.28, "wavenumbers_cm-1": "40i 22 27 36 45 69 82 89 99 109 112 138 259 281 480", "structure_Å": "Cl1 0.00 0.00 4.69; Si2 0.26 -0.74 2.74; I3 2.81 -1.34 2.84; I4 -1.33 -2.81 2.80; I5 -1.16 2.79 2.64; Si(s) 0.10 -0.47 0.27; Mo(s) 2.74 -1.08 -0.04; Mo(s) -1.57 -2.56 -0.05; Si(s) -1.55 4.45 0.01; Mo(s) -0.74 1.97 -0.07"}}, "run_times": ["a search for a fragment's poses with the learned potential PET-MAD (89 atoms): 1,315 s on 16 vCPUs (Intel Xeon).", "a search for a step's saddles with the learned potential PET-MAD (89 atoms): 1,139 s on 16 vCPUs (Intel Xeon).", "rev-vdW-DF2 search for a saddle and its ends in our DFT code, with the learned potential PET-MAD choosing the steps, 2 runs (89 atoms): 613 to 699 s each on 16 vCPUs (AMD EPYC).", "rev-vdW-DF2 relaxation of a slab in our DFT code (84 atoms): 23 s on 16 vCPUs (AMD EPYC).", "rev-vdW-DF2 single point on a slab in our DFT code, with a search for lower electronic states, 3 runs (84 to 89 atoms): 23 to 313 s each on 16 vCPUs (AMD EPYC, Intel Xeon).", "r²SCAN+rVV10 single point on a slab in our DFT code, with a search for lower electronic states, 2 runs (84 to 89 atoms): 89 to 131 s each on 16 vCPUs (AMD EPYC).", "optB88-vdW single point on a slab in our DFT code, with a search for lower electronic states, 2 runs (84 to 89 atoms): 34 to 39 s each on 16 vCPUs (AMD EPYC).", "RPBE single point on a slab in our DFT code, with a search for lower electronic states, 2 runs (84 to 89 atoms): 37 to 38 s each on 16 vCPUs (AMD EPYC).", "searches for saddles and their ends with a learned potential, and not DFT (89 atoms): 28 s on one shared H100.", "rev-vdW-DF2 force constants of an adsorbate by finite differences in our DFT code (89 atoms): 461 s on 16 vCPUs (Intel Xeon)."]}